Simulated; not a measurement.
{"formula": "MgZnSi2As4", "space_group": "I-4", "property": "vacancy", "of": {"defect": "Si vacancy", "site": ["Si", "2b", 0, 0, 0.5], "ends_as": "As on Si's site beside a vacancy of As", "charge": 0}, "method": {"name": "r²SCAN supercell, relaxed in a fixed cell", "program": "dft", "known_error": "In 25 pure metals the vacancy's energy was 0.3 eV from the measured one on average and up to 1.1 eV off, and five vacancies other than O's in compounds with a gap were 0.2 to 1.1 eV too low; no alloy or metallic compound was checked, and of magnetic compounds only two oxides, whose O vacancies were 0.3 and 0.9 eV too high."}, "notes": ["It is in a supercell of 64 atoms that repeats every 11.5 Å.", "In the compound the chemical potential of Si is at most its element's, and wherever it is lower, the vacancy costs less by as much.", "Only the neutral defect was calculated, though in a crystal with a gap a charged one may cost less.", "An element's sites are numbered in the order in which the structure lists them.", "The remaining notes are on the crystal's structure and ground state.", "The gap in r²SCAN is typically 20 to 30% too narrow, by our tests."], "caution": "Some of these results are doubtful; see the notes after them.", "structure": {"cell": {"a": 5.742, "c": 10.893}, "sites": [["Mg", "2a", 0, 0, 0], ["Zn", "2c", 0, 0.5, 0.25], ["Si", "2b", 0, 0, 0.5], ["Si", "2d", 0, 0.5, 0.75], ["As", "8g", 0.2253, 0.2425, 0.6282]], "relaxed_in": "r²SCAN", "starting_structure": "a calculated one from the Open Quantum Materials Database"}, "values": {"formation_energy_with_its_atom_put_in_its_element_eV": 2.33, "element_as": "Si (space group Fd-3m)", "change_of_net_moment_muB": 0.0}, "ground_state": {"method": "r²SCAN", "program": "dft", "energy_above_hull_meV_per_atom": 14, "magnetic_order": "none"}, "notes_on_the_results": {"notes": ["Of the sites that DFT relaxed, the cheapest is Si1. With no atom moved, it would take 4.30 eV in a run without spin, and perhaps far less with spin.", "Relaxing moves the nearest atoms: 4 As by between 2.08 Å inwards and 0.13 Å outwards. One As atom moves into the empty site and leaves its own, so the defect is an antisite beside a vacancy of As. The distances that shorten by 0.4 Å or more, to under 3.6 Å, are 3 As–As from 3.85 to 2.46 Å, 1 Mg–Si from 3.96 to 2.91 Å and 1 Mg–Zn from 3.96 to 3.54 Å.", "The crystal's gap in r²SCAN is 1.49 eV, and the vacancy leaves no level deep in it, and no free electrons or holes.", "A learned potential (PET-OMat) gave DFT its first guesses, and found no other low minimum by pushing the atoms around this vacancy. Ten further starting structures for DFT had a new bond or two between the vacancy's anions, or one anion moved into the empty site. One of the second kind gave the lowest form. Also relaxed: Si2 from a pushed guess, 0.02 eV higher (its largest move is As's 2.22 Å and its shortest new contact is As–As at 2.46 Å); Si1 from its first guess, 0.53 eV higher (its largest move is As's 0.60 Å and its shortest new contact is As–As at 2.62 Å); Si2 from a starting structure with bonded anions, 1.42 eV higher (its largest move is As's 0.72 Å and its shortest new contact is As–As at 2.55 Å); Si2 from its first guess, 1.67 eV higher; Si2 from a starting structure with bonded anions, 1.71 eV higher."]}, "run_times": {"this_property": ["The learned potential PET-OMat, relaxations of a supercell with a vacancy (63 atoms, 2 defect positions): 44 s on 16 vCPUs (AMD EPYC).", "r²SCAN relaxation in a fixed cell, 20 runs (9 k-points): from 63 s (64 atoms, 7 steps) to 6.1 min (63 atoms, 5 steps) on 16 vCPUs, summing to 60 min.", "r²SCAN single point, 40 runs (63 atoms): from 28 s (9 k-points) to 7.2 min (9 k-points, spin-polarised) on 16 vCPUs, summing to 1.7 h.", "r²SCAN single point, 2 runs (8 atoms): 15 s (72 k-points) and 17 s (128 k-points) on 4 vCPUs (Intel Xeon).", "Together these used 43 vCPU-hours.", "Its runs, timed or not, include those on the perfect crystal, but not any shared ones behind its element's energy."]}}